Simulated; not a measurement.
{"reaction": "[ZnCl(OtBu)]2 → 2 ZnCl(OtBu)", "what": "Splitting the dimer of (tert-butoxo)chlorozinc, in the gas", "ligands": {"OtBu": "tert-butoxo"}, "about": "Each species is calculated as one uncharged molecule in vacuum, in its lowest form found, whatever its form in a real solid, liquid or vapour. Molecules are chosen to fill series, and some have never been made.", "series": ["Splitting the dimer of Zn(OtBu)Z, in the gas", "Splitting the dimer of ZnClZ, in the gas"], "method": {"program": "The DFT code, in Gaussian basis sets, with all electrons and scalar relativity (X2C).", "structures": "Shapes, conformers and spins were searched with the learned potential OrbMol-v2. The lowest few of each spin were then relaxed in PBE0-D3(BJ), which also gave the harmonic vibrations. That used x2c-TZVPPall on C and H, and the energies' basis on other atoms.", "energies": "Single points on those structures, each with a search for lower electronic states, in x2c-TZVPPall (quadruple zeta from K on) with added diffuse functions, and with no counterpoise correction. Open shells are unrestricted, and so is a singlet where that lowers it. Each species has the spin that is lowest in ωB97M-V, which is the main method. ωB97M(2) is a double hybrid.", "CCSD(T)": "On restricted Hartree–Fock orbitals, in x2c-TZVPPall, plus MP2's change on going to x2c-QZVPPall with added diffuse functions. Hf to Hg instead have cc-pwCVTZ-PP and cc-pwCVQZ-PP, with core potentials. The valence is correlated, with any shells just under it, and the rest is frozen. It isn't extrapolated to a complete basis.", "thermal_terms": "An ideal gas at 1 bar, of rigid rotors with PBE0-D3(BJ)'s unscaled harmonic vibrations. The entropy of modes under about 100 cm⁻¹ is damped by Grimme's formula. Only one conformer counts, so entropies and free energies of floppy molecules are rough. All the methods share these terms, and the spin–orbit shift.", "charges_and_bond_orders": "Intrinsic charges and spin populations come from the DFT code's own form of intrinsic atomic orbitals, and bond orders are Wiberg–Mayer indices in similar orbitals.", "spin_orbit_coupling": "Only degenerate radicals' first-order lowering is counted, from their PBE0 orbitals, or for a free atom from the DFT code's built-in PBE atom."}, "check_against_measurements": "This reaction counts as unchecked, as the check had too few cases like it. On 20 measured enthalpies of splitting dimers (halides of Li, Na, K, Al, Ga, In, Sn and Fe, and Al2Me6), ωB97M-V is off by a mean of 5 kJ/mol (3.1%), and passes the marks that were set beforehand.", "check_of_the_search": "Of 139 random reactions that were searched again, with 2.5 times the effort and other random starts, 0 of 263 species and 2 of 32 saddles came out over 4 kJ/mol lower. The largest fall in a barrier was 41 kJ/mol (13%). The reaction enthalpies moved by a mean of 0.1 kJ/mol (0.04%). That leaves out 1 whose repeat hadn't ended.", "products_less_reactants": {"enthalpy_at_298_K_kJ_per_mol": {"ωB97M-V": 199.6, "PBE0-D3(BJ)": 193.1, "r²SCAN-D4": 193.7, "ωB97M(2)": 199.8, "CCSD(T)": 215.1}, "agreement": "The 5 values agree on its sign. They span 22 kJ/mol, or 11% of ωB97M-V's.", "its_parts_kJ_per_mol": {"ωB97M-V electronic energy": 206.7, "spin–orbit shift": 0.0, "PBE0-D3(BJ) zero-point energy": -5.4, "heating to 298 K": -1.7}, "PBE0-D3(BJ)_entropy_at_298_K_J_per_mol_K": 184, "ωB97M-V_Gibbs_energy_at_1_bar_kJ_per_mol": {"298 K": 145, "500 K": 104, "700 K": 64}, "D3(BJ)_dispersion's_part_of_PBE0's_value_kJ_per_mol": 26.9}, "ceilings_on_the_rate": {"method": "A rough ceiling, as no path was searched: the equilibrium constant, times the rate at which the two products would rejoin if every collision of hard spheres 5 Å across did so, and at most kT/h. A barrier to rejoining, a change of spin or the need to line up makes the real rate lower, perhaps by powers of ten. It's the forward rate alone, in the high-pressure limit, so a small molecule at a reactor's pressure can be far slower, and a surface far faster. The rates aren't checked against measurements, and an error of 10 kJ/mol changes one 8-fold at 300 °C. The methods share their entropies, whose error can be tenfold too, and isn't in the spread.", "200 °C": {"log10_of_the_rate_per_s": {"ωB97M-V": -2.8, "PBE0-D3(BJ)": -2.1, "r²SCAN-D4": -2.2, "ωB97M(2)": -2.8, "CCSD(T)": -4.5}, "spread_across_methods_in_powers_of_ten": 2.4, "in_ωB97M-V": {"set_by": "the products' parting", "ΔH_kJ_per_mol": 197, "log10_of_the_prefactor_of_exp(−ΔH/RT)_per_s": 18.9}}, "300 °C": {"log10_of_the_rate_per_s": {"ωB97M-V": 1.1, "PBE0-D3(BJ)": 1.7, "r²SCAN-D4": 1.6, "ωB97M(2)": 1.1, "CCSD(T)": -0.3}, "spread_across_methods_in_powers_of_ten": 2.0, "in_ωB97M-V": {"set_by": "the products' parting", "ΔH_kJ_per_mol": 195, "log10_of_the_prefactor_of_exp(−ΔH/RT)_per_s": 18.9}}, "400 °C": {"log10_of_the_rate_per_s": {"ωB97M-V": 3.8, "PBE0-D3(BJ)": 4.3, "r²SCAN-D4": 4.3, "ωB97M(2)": 3.8, "CCSD(T)": 2.6}, "spread_across_methods_in_powers_of_ten": 1.7, "in_ωB97M-V": {"set_by": "the products' parting", "ΔH_kJ_per_mol": 194, "log10_of_the_prefactor_of_exp(−ΔH/RT)_per_s": 18.9}}}, "species": [{"species": "[ZnCl(OtBu)]2", "name": "(tert-butoxo)chlorozinc dimer", "formula": "C8H18Cl2O2Zn2", "spin": "singlet", "starts_relaxed": {"by the learned potential": 64, "by DFT, until clearly higher": 2}, "in_PBE0-D3(BJ)": {"bonds_to_the_centre": [{"ligand": "Cl", "count": 2, "distances_Å": {"Zn–Cl": 2.105}, "bond_order": 0.49, "relaxed_force_constant_N_per_m": 233, "ligand's_intrinsic_charge_e": -0.69}, {"ligand": "OtBu", "count": 2, "binds": "bridging", "distances_Å": {"Zn–O": [1.911, 1.925]}, "sum_of_those_bonds'_orders": 0.49, "ligand's_intrinsic_charge_e": -0.74}], "angles_degrees": {"Cl–Zn–O": [136, 141], "O–Zn–O": [83]}, "distance_between_the_centres_Å": 2.878, "bond_order_between_the_centres": 0.0, "centre's_charge_e": {"intrinsic": 1.43, "Bader": 1.24}, "dipole_moment_D": 0.06, "highest_filled_level_eV": -8.04, "orbital_gap_eV": 6.95, "zero_point_energy_kJ_per_mol": 669.4, "entropy_at_298_K_J_per_mol_K": 626, "strongest_harmonic_infrared_bands_[cm⁻¹,km/mol]": [[637, 166], [967, 357], [1210, 256], [1396, 93], [3138, 112]], "atoms_Å": "Zn 0.000 0.000 0.000; Cl -1.589 1.356 0.261; C 2.657 2.093 0.593; C 2.644 1.298 -0.703; C 2.001 2.102 -1.821; C 4.047 0.866 -1.086; O 1.855 0.122 -0.499; H 3.087 1.498 1.401; H 1.641 2.383 0.874; H 3.248 3.005 0.487; H 2.563 3.017 -2.015; H 0.980 2.385 -1.552; H 1.969 1.515 -2.740; H 4.685 1.734 -1.260; H 4.030 0.268 -2.000; H 4.502 0.268 -0.293; Zn 2.303 -1.714 -0.211; Cl 3.951 -3.023 -0.205; C -0.086 -4.152 -0.281; C -0.306 -2.980 0.662; C 0.232 -3.297 2.049; C -1.776 -2.606 0.725; O 0.417 -1.859 0.144; H -0.448 -3.907 -1.280; H 0.976 -4.399 -0.345; H -0.617 -5.038 0.071; H -0.291 -4.150 2.486; H 1.295 -3.545 1.999; H 0.103 -2.440 2.712; H -2.370 -3.438 1.107; H -1.933 -1.749 1.384; H -2.150 -2.350 -0.268"}}, {"species": "ZnCl(OtBu)", "name": "(tert-butoxo)chlorozinc", "formula": "C4H9ClOZn", "spin": "singlet", "starts_relaxed": {"by the learned potential": 32, "by DFT, until clearly higher": 2}, "in_PBE0-D3(BJ)": {"bonds_to_the_centre": [{"ligand": "Cl", "count": 1, "distances_Å": {"Zn–Cl": 2.068}, "bond_order": 0.52, "relaxed_force_constant_N_per_m": 266, "ligand's_intrinsic_charge_e": -0.67}, {"ligand": "OtBu", "count": 1, "distances_Å": {"Zn–O": 1.757}, "bond_order": 0.48, "relaxed_force_constant_N_per_m": 356, "ligand's_intrinsic_charge_e": -0.7}], "angles_degrees": {"Cl–Zn–O": [176]}, "centre's_charge_e": {"intrinsic": 1.37, "Bader": 1.16}, "dipole_moment_D": 2.0, "highest_filled_level_eV": -7.69, "orbital_gap_eV": 6.56, "zero_point_energy_kJ_per_mol": 332.0, "entropy_at_298_K_J_per_mol_K": 405, "strongest_harmonic_infrared_bands_[cm⁻¹,km/mol]": [[1001, 119], [1222, 129], [3025, 52], [3103, 73], [3137, 52]], "atoms_Å": "Zn 0.000 0.000 0.000; Cl -1.944 0.246 0.661; C 2.361 -2.166 0.410; C 2.319 -1.298 -0.841; C 1.596 -2.029 -1.965; C 3.731 -0.930 -1.275; O 1.664 -0.073 -0.560; H 1.347 -2.437 0.725; H 2.910 -3.094 0.238; H 2.842 -1.625 1.226; H 2.112 -2.950 -2.244; H 0.581 -2.301 -1.656; H 1.528 -1.389 -2.846; H 3.695 -0.288 -2.156; H 4.237 -0.387 -0.476; H 4.314 -1.822 -1.516"}}], "notes_on_the_results": {"remarks": ["The dimer is bridged by 2 OtBu."]}, "run_times": ["search over shapes, conformers and spins, with the learned potential OrbMol-v2, 2 runs (16 to 32 atoms): 79 to 473 s each on 4 vCPUs (AMD EPYC).", "PBE0-D3(BJ) relaxations and vibrations, in the DFT code (32 atoms): 661 s on 16 vCPUs (AMD EPYC).", "single points in four functionals, with PBE0's charges and bond orders, in the DFT code (32 atoms): 241 s on 16 vCPUs (AMD EPYC).", "PBE0-D3(BJ) relaxations and vibrations, in the DFT code (16 atoms): 250 s on 8 vCPUs (AMD EPYC).", "single points in four functionals, with PBE0's charges and bond orders, in the DFT code (16 atoms): 85 s on 8 vCPUs (AMD EPYC).", "CCSD(T) in a triple-zeta basis, and MP2 in a quadruple-zeta one, in the DFT code (32 atoms): 90 s on one H200.", "CCSD(T) in a triple-zeta basis, and MP2 in a quadruple-zeta one, in the DFT code (16 atoms): 389 s on 16 vCPUs (AMD EPYC)."]}